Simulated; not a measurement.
{"formula": "ZrV2Fe9", "space_group": "R-3m", "property": "orbital make-up of the electronic states", "method": {"name": "r²SCAN, with Löwdin's projections of the states", "program": "our DFT code", "known_error": "In our tests on 61 crystals, our DFT code and VASP agreed within 0.05 eV on a centre and 1 point on a share nine times in ten, but another choice of orbitals often changes a share by 10 to 60% of itself, and typically moves a centre by 0.1 eV, or by 0.3 for an early metal's d and 0.7 for a metal's p."}, "notes": ["Our DFT code projects the states on free atoms' orbitals, made orthogonal by Löwdin's method, and our own script averages over energy, so counts and shares are approximate.", "A shell's centre is the mean energy of the middle 80% of its filled states, over all its element's atoms, and its marks are the means around their 10% and 90% points. Its count includes its share of the bonds, so a formally empty shell has one too.", "Energies are from the Fermi level, and states are counted down to −12 eV, or −17 for Zr 4d and V 3d. A shell may have gaps between its marks, so its centre is a mean and needn't be a level. Weight in a distant band can pull a mark far out, and the centre too.", "Densities of states are of both spins, and are converged to about 5%, except beside narrow peaks and in dips. Those at the Fermi level are averaged over about 0.1 eV, so beside a steep edge they take in its tail.", "The rest of the states lies in shells that aren't named, such as most elements' outer s, or in no orbital, as between the atoms. Most metals' empty p shells aren't projected on, so their neighbours' counts and shares take in part of that weight.", "The remaining notes are on the crystal's structure and ground state.", "r²SCAN puts the magnetic metals Cr, Fe and Co too low in energy beside many of their compounds, so one that has been made can seem unstable, most of all where that element is among its competing phases.", "r²SCAN can give a metal moments that are too large, or that the real one lacks, and can choose the wrong order."], "structure": {"cell": {"a": 4.86, "c": 23.393}, "sites": [["Zr", "3a", 0, 0, 0], ["V", "6c", 0, 0, 0.1433], ["Fe", "3b", 0, 0, 0.5], ["Fe", "6c", 0, 0, 0.3328], ["Fe", "18h", 0.1659, 0.8341, 0.2473]], "relaxed_in": "r²SCAN", "starting_structure": "a calculated one from the Alexandria database"}, "values": {"filled_shells": {"Zr 4d": {"electrons_per_atom": 3.1, "centre_eV": -2.62, "lower_mark_eV": -4.9, "upper_mark_eV": -0.8}, "V 3d": {"electrons_per_atom": 3.8, "centre_eV": -2.03, "lower_mark_eV": -3.9, "upper_mark_eV": -0.4}, "Fe 3d": {"electrons_per_atom": 6.8, "centre_eV": -2.72, "lower_mark_eV": -4.6, "upper_mark_eV": -1.0}}, "states_at_the_fermi_level_per_eV_per_atom": 0.5, "mean_states_per_eV_per_atom_in_ranges_from_the_fermi_level": {"−1.5 to 0 eV": 0.96, "−0.3 to 0 eV": 0.56, "0 to 0.3 eV": 0.71, "0 to 1.5 eV": 1.01}, "shares_at_the_fermi_level_percent": {"Fe 3d": 49, "V 3d": 26, "Zr 4d": 7, "the rest": 18}, "states_at_the_fermi_level_per_eV_per_atom_of_its_element": {"Zr 4d": 0.4, "V 3d": 0.78, "Fe 3d": 0.33}}, "ground_state": {"method": "r²SCAN", "program": "our DFT code", "energy_above_hull_meV_per_atom": 105, "magnetic_order": "ferrimagnetic"}, "notes_on_the_results": {"notes": ["Within 1.5 eV of the Fermi level the density of states, per eV and atom and averaged over about 0.1 eV, is highest (1.58) at −1.40 eV. Within 1.5 eV of the Fermi level it is lowest (0.49) at −0.05 eV."]}, "run_times": {"this_property": ["Our DFT code, r²SCAN single point with density of states (12 atoms, 9×9×9 k-mesh, 16×16×16 k-mesh for the density of states, spin-polarised): 3.4 min on 16 vCPUs (Intel Xeon)."]}}